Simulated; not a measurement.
{"formula": "GeTe", "space_group": "R3m", "property": "relaxed structure and ground state", "method": {"name": "PBEsol", "program": "dft", "in_general": "The crystal is relaxed with density functional theory in a plane-wave PAW code, using PBEsol, a GGA functional, with spin. DFT starts from a learned potential's guess (PET-MAD or PET-OMat) where that lies near the starting structure, and from the starting structure too where the guess goes far. A few collinear magnetic orders are tried wherever a moment survives, and the relaxation keeps the starting symmetry unless such an order lowers it. All this is at 0 K, for perfectly ordered crystals, without zero-point energy, spin–orbit coupling, a Hubbard U or long-range dispersion forces.", "caveats": ["Spin–orbit coupling, which is left out, may narrow or close this gap. In our tests on 257 tellurides, pooled over methods from PBE and r²SCAN to hybrids and G₀W₀, it took 0.2 eV off the gap in the median, and up to 0.6."]}, "structure": {"cell": {"a": 4.162, "c": 10.475}, "sites": [["Ge", "3a", 0, 0, 0], ["Te", "3a", 0, 0, 0.4762]], "relaxed_in": "PBEsol", "starting_structure": "a calculated one from the Materials Project", "before_relaxation": {"space_group": "R3m", "cell": {"a": 4.189, "c": 11.037}, "sites": [["Ge", "3a", 0, 0, 0], ["Te", "3a", 0, 0, 0.4634]]}}, "values": {"volume_Å3_per_atom": 26.19, "density_g_per_cm3": 6.35, "formation_energy_eV_per_atom": -0.097, "band_gap_eV": 0.4, "least_direct_gap_eV": 0.52, "magnetic_order": "none"}, "notes_on_the_results": {"notes": ["Relaxed GeTe: space group R3m, 2 atoms in the primitive cell, 26.19 Å³ per atom, 6.35 g/cm³", "Neighbours: Ge has 6 Te (3 at 2.83 and 3 at 3.12 Å). Te has 6 Ge (3 at 2.83 and 3 at 3.12 Å).", "Formation energy: −0.097 eV per atom, from Ge (space group Fd-3m) and trigonal Te (space group P3_121).", "Magnetism: no moments survive from a start with parallel spins.", "Band gap (PBEsol): 0.40 eV, indirect, from a point near k = (0.17, 0, 0.72) to the zone-boundary point k = (0.5, 0, 0.5). The least direct gap is 0.52 eV, at the zone-boundary point k = (0.5, 0, 0.5). Spin–orbit coupling, which is left out, may narrow or close this gap. In our tests on 257 tellurides, pooled over methods from PBE and r²SCAN to hybrids and G₀W₀, it took 0.2 eV off the gap in the median, and up to 0.6. Here k is in the reciprocal axes of the conventional cell."]}, "run_times": {"this_calculation": ["PBEsol single point (2 atoms, 196 k-points, spin-polarised): 3 s on 4 vCPUs (AMD EPYC).", "PBEsol relaxation, 2 runs (2 atoms): 5 s (7×7×7 k-mesh, 8 steps) and 5 s (9×9×9 k-mesh, 5 steps) on 4 vCPUs (AMD EPYC).", "PBEsol single point with band energies, 4 runs (2 atoms, 432 k-points): from 3 s (bands at 42 k-points) to 6 s (bands at 11 k-points) on 4 vCPUs, summing to 16 s.", "Together these used 1.9 vCPU-minutes."]}}